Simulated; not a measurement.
{"film": "amorphous In–Ga–Zn oxide (In:Ga:Zn = 10:1:1)", "defect": "an oxygen vacancy", "method": "Plane-wave PAW DFT in VASP 6.6.1, with the potentials In_d, Ga_d_GW, Zn, O and H, at 450 eV, in a periodic amorphous cell of about 72 metal atoms, made self-consistent at the one k-point (¼, ¼, ¼). Each run begins with a rough one in PBEsol, which in a charged cell gives a BRMIX warning, as it starts from neutral atoms. Every run is a single point at a structure that r²SCAN relaxed in our DFT code, in a cell that a learned potential had quenched. A defect's structure is a minimum from a search about one site. It needn't be the lowest there, nor its charge the stable one. The cell has one defect for about 100 O, and a uniform background cancels any charge. Its O are matched to the perfect film's by the least movement, which also names any vacant site, and a distance from the defect is from the nearest of that site and its H. r²SCAN and LAK are meta-GGAs, and HSE06 is a screened hybrid. A shift is a core electron's binding energy, as XPS sees it, less its element's mean in the perfect cell. An initial-state shift has no hole, and is that of the depth of r²SCAN's 1s level, for the metals too. A shift with the hole comes from the cost in total energy of taking an electron from one atom's O 1s, In 3d, Ga 2p or Zn 2p shell and out of the cell, while the valence electrons relax, without spin, and the atoms and the other core electrons are held. That cost less the 1s level's depth is set against its mean over eight O, or two atoms of that metal, drawn at random from the perfect cell, and the difference is added to the initial-state shift. A defect's cell is aligned with the perfect one on the levels of the half of the atoms that lie furthest from the defect. The atoms described are any hydroxyl's O, the nearest metal to any H on metal and, where electrons are trapped, the nearby metal or pair of metals whose spheres gain most s electrons in r²SCAN. Beside an H, those must also match the metals that hold the electrons in our DFT code. If that leaves no O or no metal, the most changed one is added, which is that within 4 Å whose 1s level the defect moves most, up or down. In, Ga and Zn count as bonded to O within 2.65, 2.35 and 2.5 Å, and to H within 2.45, 2.2 and 2.25, and H to O within 1.3.", "film's_making": "The film is modelled by 7 cubic, periodic and stoichiometric cells of 177 atoms, with no surface and no hydrogen of their own. A learned potential cooled each from a melt, at 30 K/ps from 1,900 to 700 K, at no pressure. Most compositions were cooled more slowly, but those like this one then tend to crystallise. 1 more of this film's cells was dropped for beginning to crystallise. r²SCAN relaxed the cells to zero pressure, though a cube keeps a shear stress of about 1 GPa, and aged them: it put a vacancy (neutral, and +2) or a proton at each O, or a hydride beside each metal atom, relaxed, undid that and relaxed again, and kept any form that was over 0.04 eV lower with no O–O or metal–metal bond. A wider search can still find lower ones. A sputtered or ALD film isn't made so, and its structure may differ.", "known_errors": "An initial-state shift can have the wrong sign beside a defect: in our first 450 or so defects, r²SCAN's hole added 0.4 to 1.0 eV at a hydroxyl, and took 0.3 to 1.0 eV from a metal with trapped electrons, 0.2 ± 0.1 from a hydride's metal and 0.1 ± 0.2 from an O beside a vacancy. Beside a charged defect that was alone, with no free carriers, the shifts would be roughly 0.2 eV higher for each positive charge and lower for each negative one, which can be 100% of them, and that isn't added. The few drawn atoms leave the zero of the shifts with a hole unsure by about 0.04 eV, or 8% of a shift of 0.5 eV. In five defects' cells, a cutoff of 600 eV or four k-points moved r²SCAN's shifts by at most 0.01 eV, or 2% of their mean size. Between gases, such shifts were within about 5% of those of PySCF with all electrons, though each metal had only two or three gases. No larger cell was tried, and no second code has repeated a film.", "lab_check": "Against hydroxyls' measured O 1s shifts in eight crystalline hydroxides and oxyhydroxides, r²SCAN's were 14% (0.16 eV) off on average, mostly too small, which passes our bar of 25%. LAK's and HSE06's were 12% off. In amorphous InGaZnO₄, ZnGa₂O₄ and ZnAl₂O₄, seven separations of O 1s from a metal's line, less the same in that metal's own oxide, were 92% (0.23 eV) off in r²SCAN, which misses that bar, though the sources themselves scatter by 0.1 to 0.3 eV. The shifts of metal–metal bonds in GaSe and InSe had the right sign and were 33% too small, but are too few for a test. No shift at a vacancy or a hydride was checked.", "series": "XPS shifts: oxygen vacancies in amorphous In–Ga–Zn oxide (In:Ga:Zn = 10:1:1)", "cell": {"name": "cell 2, site 75", "atoms_with_no_defect": "In60 Ga6 Zn6 O105", "side_Å": 13.31, "film's_density_g/cm³": 6.57}, "charge": "0", "metals_about_the_vacant_site_in_the_perfect_film": "In2Ga", "atoms_within_4_Å_of_the_defect_or_described_below,_by_their_numbers_in_this_cell,_xyz_in_Å": "the vacant site: 0.00 0.00 0.00; In 56: -1.04 -1.33 -0.18; In 52: 1.13 0.13 -1.43; Ga 63: -1.28 1.78 -0.35; O 129: 0.46 2.05 -0.84; O 110: -2.28 0.36 0.44; O 103: -0.40 -1.96 1.94; O 88: 2.54 -1.40 -0.90; O 150: -0.11 0.00 -3.18; O 121: 3.13 1.10 0.07; O 171: 0.76 2.30 2.37; O 147: 0.08 -3.40 -0.50; O 104: -2.77 -0.93 -2.06; In 51: 1.53 -1.76 2.76; O 90: -1.79 3.05 0.89; O 101: -2.60 2.07 -1.60; O 153: -2.35 -2.91 0.25; Zn 68: -1.44 -1.06 3.35; In 48: 2.71 1.78 2.10; O 97: 3.04 -0.39 2.35; Zn 67: -0.42 1.43 3.67; O 144: 0.45 -0.25 3.97", "about_this_form": ["In r²SCAN this form's highest filled level lies over the conduction edge or within 0.3 eV of it, so in a larger cell the band may take its electrons."], "atoms": [{"line": "O 1s of atom 150", "is": "the most changed O within 4 Å", "neighbours_(and_how_many_O_each_metal_has)": "In at 2.02 Å (5 O), In at 2.04 Å (5 O), In at 2.15 Å (4 O)", "from_the_defect_Å": 3.19, "in_the_perfect_film": "In at 2.10 Å (5 O), In at 2.15 Å (6 O), In at 2.19 Å (5 O), In at 2.32 Å (6 O)", "moved_from_there_Å": 0.37, "initial-state_shift_in_r²SCAN_eV": -0.46, "of_which_the_change_from_the_perfect_film_eV": -0.77, "shift_with_the_hole_eV": {"r²SCAN": -0.5, "LAK": -0.55, "HSE06": -0.56}}, {"line": "In 3d of atom 56", "is": "a metal with a share of the trapped electrons", "neighbours": "O at 2.10, 2.19, 2.30, 2.37 and 2.59 Å; nearest metal In at 2.90 Å", "from_the_defect_Å": 1.7, "in_the_perfect_film": "O at 2.05, 2.05, 2.16, 2.26, 2.28 and 2.28 Å; nearest metal Ga at 3.01 Å", "moved_from_there_Å": 0.41, "s_electrons_gained_in_r²SCAN": 0.14, "initial-state_shift_in_r²SCAN_eV": 0.15, "of_which_the_change_from_the_perfect_film_eV": 0.5, "shift_with_the_hole_eV": {"r²SCAN": -0.6, "LAK": -0.65, "HSE06": -0.72}}, {"line": "In 3d of atom 52", "is": "a metal with a share of the trapped electrons", "neighbours": "O at 2.12, 2.14, 2.15 and 2.21 Å; nearest metal In at 2.90 Å", "from_the_defect_Å": 1.83, "in_the_perfect_film": "O at 2.08, 2.12, 2.13, 2.17, 2.28 and 2.32 Å; nearest metal Ga at 3.05 Å", "moved_from_there_Å": 0.44, "s_electrons_gained_in_r²SCAN": 0.07, "initial-state_shift_in_r²SCAN_eV": 0.21, "of_which_the_change_from_the_perfect_film_eV": 0.22, "shift_with_the_hole_eV": {"r²SCAN": -0.37, "LAK": -0.45, "HSE06": -0.46}}], "other_atoms_within_4_Å": {"columns": "the atom (and its neighbours), its distance from the defect in Å, its initial-state shift in r²SCAN, and the change in that from the perfect film, in eV", "rows": ["Ga 63 (4 O, was 5 O) 2.22 0.09 0.22", "O 129 (In2Ga, was In3Ga) 2.27 0.40 0.24", "O 110 (In3Ga) 2.35 0.19 0.46", "O 103 (In3Zn) 2.78 0.44 0.20", "O 88 (In3Ga) 3.03 0.03 0.14", "O 121 (In2Ga, was In3Ga) 3.32 0.01 -0.39", "O 171 (In2Zn) 3.39 0.06 0.35", "O 147 (In4) 3.44 -0.29 -0.14", "O 104 (In3Zn) 3.58 -0.41 -0.30", "In 51 (5 O) 3.61 -0.06 -0.02", "O 90 (In3Ga, was In2GaZn) 3.64 -0.13 -0.07", "O 101 (In3Ga) 3.69 0.08 -0.08", "O 153 (In4) 3.75 -0.49 0.02", "Zn 68 (4 O) 3.79 -0.19 0.04", "In 48 (5 O) 3.86 0.29 0.09", "O 97 (In4) 3.87 0.34 0.09", "Zn 67 (4 O, was 5 O) 3.96 -0.33 0.16", "O 144 (In2Zn2) 4.00 -0.58 -0.04"]}, "initial-state_shifts_in_r²SCAN_of_the_cell's_104_O": {"mean_change_from_the_perfect_film_of_the_14_within_4_Å_eV": -0.02, "greatest_eV": {"here": 0.93, "at_the_same_sites_in_the_perfect_film": 1.03}, "number_over_+0.8_eV": {"here": 1, "at_the_same_sites_in_the_perfect_film": 2}}, "mean_seconds_for_one_hole_on_16_vCPUs,_with_the_last_two_starting_from_r²SCAN's_orbitals": {"the start in PBEsol": 316, "r²SCAN": 523, "LAK": 606, "HSE06": 3085}, "run_times": ["r²SCAN ground state, with core levels and field gradients, in VASP, 2 runs (176 to 177 atoms): 630 to 821 s each on 16 vCPUs (AMD EPYC, Intel Xeon).", "single points with a core hole in r²SCAN, then LAK, then HSE06, in VASP, 3 runs (176 atoms): 3,879 to 5,734 s each on 16 vCPUs (AMD EPYC, Intel Xeon).", "LAK ground state, with core levels and field gradients, in VASP (176 atoms): 958 s on 16 vCPUs (Intel Xeon).", "HSE06 ground state, with core levels and field gradients, in VASP (176 atoms): 2,742 s on 16 vCPUs (AMD EPYC)."]}